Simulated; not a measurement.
{"formula": "Cu2ZnGeSe4", "space_group": "I-42m", "property": "Seebeck coefficient against doping and temperature", "of": {"carriers": "electrons"}, "method": {"name": "Boltzmann equation at a constant relaxation time, on HSE06's bands with spin–orbit coupling, as our own script fitted them to its levels and r²SCAN's", "program": "The DFT code and BoltzTraP2 26.3.1", "known_error": "In our tests on five undoped semimetals at 300 K, it had the wrong sign in two, and missed the measured coefficients by 8 to 79 μV/K, while it gave another, Fe₂VAl, a false gap of about 1 eV. In our tests on 16 doped crystals with gaps under 1 eV in r²SCAN, it missed 66 measured coefficients by 20 μV/K in the median, and nine in ten by under 70."}, "notes": ["BoltzTraP2 interpolated the bands from 180 k-points that symmetry leaves distinct, and misses further points near the edges by about 1 meV.", "Each mass is that of one parabolic band with as many electrons and the same conductivity or Seebeck coefficient. Those are of the electrons alone, and count the undoped crystal's own among them.", "The values without an axis are for grains of all orientations side by side.", "While one sign of carrier conducts, the coefficient depends on how the relaxation time changes with energy, and not on its length. The second set of values has scattering in proportion to the density of states, which in doped crystals missed measurements by more, nearly always falling short, and sometimes had the wrong sign.", "Doping only moves the Fermi level in the static crystal's bands, which is crude at 10²¹ per cm³. Phonon drag and polarons are left out, and whether the crystal can be so doped or so heated isn't calculated.", "The remaining notes are on the crystal's structure and ground state.", "r²SCAN puts Cu's and Ag's filled d levels too high, so such a compound's gap is typically 0.6 to 1.1 eV too narrow, and can close."], "caution": "Some of these results are doubtful; see the notes after them.", "structure": {"cell": {"a": 5.578, "c": 11.192}, "sites": [["Cu", "4d", 0, 0.5, 0.25], ["Zn", "2a", 0, 0, 0], ["Ge", "2b", 0, 0, 0.5], ["Se", "8i", 0.245, 0.245, 0.3709]], "relaxed_in": "r²SCAN", "starting_structure": "a calculated one from the Materials Project"}, "values": {"net_doping_per_cm3": [1e+18, 1e+19, 1e+20, 1e+21], "seebeck_coefficient_microvolt_per_K": {"300 K": [-212, -81, -59, null], "600 K": [-336, -181, -108, null], "900 K": [-415, -270, -151, null]}, "seebeck_coefficient_with_scattering_by_density_of_states_microvolt_per_K": {"300 K": [-156, -24, -3, null], "600 K": [-242, -70, 12, null], "900 K": [-307, -129, -4, null]}, "seebeck_coefficient_by_axis_microvolt_per_K": {"a": {"300 K": [-212, -82, -61, null], "600 K": [-339, -185, -113, null], "900 K": [-421, -277, -159, null]}, "c": {"300 K": [-212, -79, -53, null], "600 K": [-331, -174, -96, null], "900 K": [-401, -254, -131, null]}}, "conductivity_over_relaxation_time_1e18_per_ohm_m_s": {"300 K": [0.24, 1.9, 11, null], "600 K": [0.19, 1.6, 10, null], "900 K": [0.15, 1.3, 9.2, null]}, "conductivity_over_relaxation_time_by_axis_1e18_per_ohm_m_s": {"a": {"300 K": [0.24, 1.9, 11, null], "600 K": [0.19, 1.6, 11, null], "900 K": [0.16, 1.3, 9.9, null]}, "c": {"300 K": [0.24, 1.9, 10, null], "600 K": [0.19, 1.6, 9.1, null], "900 K": [0.15, 1.2, 7.9, null]}}, "undoped_seebeck_coefficient_microvolt_per_K": {"600 K": -410, "900 K": -255}, "undoped_seebeck_coefficient_with_scattering_by_density_of_states_microvolt_per_K": {"600 K": -616, "900 K": -405}, "undoped_seebeck_coefficient_by_axis_microvolt_per_K": {"a": {"600 K": -402, "900 K": -258}, "c": {"600 K": -427, "900 K": -248}}, "undoped_conductivity_over_relaxation_time_1e18_per_ohm_m_s": {"600 K": 0.0024, "900 K": 0.052}, "undoped_conductivity_over_relaxation_time_by_axis_1e18_per_ohm_m_s": {"a": {"600 K": 0.0024, "900 K": 0.053}, "c": {"600 K": 0.0023, "900 K": 0.049}}, "undoped_carriers_of_each_sign_per_cm3": {"600 K": 1e+16, "900 K": 2.8e+17}, "fermi_level_above_the_conduction_band_bottom_eV": {"300 K": [0.01, 0.13, 0.32, null], "600 K": [-0.06, 0.09, 0.29, null], "900 K": [-0.16, 0.02, 0.25, null]}, "conductivity_mass_in_electron_masses": {"300 K": [0.12, 0.14, 0.26, null], "600 K": [0.15, 0.17, 0.27, null], "900 K": [0.2, 0.22, 0.31, null]}, "seebeck_mass_in_electron_masses": {"300 K": [0.11, 0.13, 0.43, null], "600 K": [0.15, 0.19, 0.42, null], "900 K": [0.23, 0.27, 0.44, null]}, "highest_power_factor_over_relaxation_time_1e10_W_per_m_K2_s": {"300 K": 3.8, "600 K": 12, "900 K": 23}, "doping_at_that_power_factor_per_cm3": {"300 K": 1e+20, "600 K": 2e+20, "900 K": 2e+20}, "seebeck_coefficient_at_that_power_factor_microvolt_per_K": {"300 K": -59, "600 K": -93, "900 K": -115}, "with_a_coefficient_of_at_least_100_microvolt_per_K": {"highest_power_factor_over_relaxation_time_1e10_W_per_m_K2_s": {"300 K": 1.2, "600 K": 12}, "doping_at_that_power_factor_per_cm3": {"300 K": 4e+18, "600 K": 1e+20}, "seebeck_coefficient_at_that_power_factor_microvolt_per_K": {"300 K": -122, "600 K": -101}}, "gap_of_these_bands_eV": 0.73}, "ground_state": {"method": "r²SCAN", "program": "dft", "energy_above_hull_meV_per_atom": 8, "magnetic_order": "none"}, "notes_on_the_results": {"notes": ["The bands are r²SCAN's, corrected by a fit to HSE06's own levels at 48 k-points. Near the edges the fit misses a point that is left out of it by about 8 meV, on average.", "The bands have a gap of 0.73 eV, against a gap of 0.05 eV in r²SCAN with spin–orbit coupling. HSE06 was made self-consistent on a thin k-mesh, which can widen a narrow gap by about 0.05 eV.", "Within 0.3 eV of their bottom, the conduction bands have minima at Γ (one valley) and at the zone-boundary point k = (0.5, 0.5, 0) (2 valleys, 0.22 eV higher). Here k is in the reciprocal axes of the conventional cell. Near the valence band's top the fit misses one of HSE06's own levels by 25 meV. Valleys with a barrier of under 15 meV between them count as one.", "The undoped crystal's own electrons and holes change the coefficient by 10 μV/K or more up to 10¹⁸ per cm³ at 900 K, and the second set's often at heavier doping and lower temperature too. Those values hang on the gap, and on giving electrons and holes the same relaxation time.", "The undoped values hang on the gap, and the coefficient above all on the assumption that electrons and holes have the same relaxation time. At 600 K they hold only for a perfect crystal, since a real one's defects can outnumber so few carriers. At 300 K the gap is too wide for the sums to give them.", "A null Seebeck coefficient at one doping is where the Fermi level would lie over 0.5 eV beyond the gap, which wasn't calculated.", "The highest power factor is sought among the dopings of 10¹⁷ to 10²¹ per cm³ that give the coefficient the carriers' own sign, and leave the Fermi level within 0.5 eV of the gap. At 300 and 600 K its coefficient is under 100 μV/K in size, so the carriers' own conduction of heat would leave a poor thermoelectric."]}, "run_times": {"this_property": ["r²SCAN+SOC single point with band energies, 6 runs (8 atoms, 288 k-points): from 32 s (bands at 9 k-points) to 94 s (bands at 99 k-points) on 16 vCPUs (AMD EPYC), summing to 6.1 min.", "Gaussian-process model of a hybrid's correction to the bands, 4 runs: 1 to 2 s each on 4 vCPUs (AMD EPYC), summing to 7 s.", "HSE06+SOC single point with band energies, 3 runs (8 atoms, 3×3×3 k-mesh, light settings): from 6.8 min (bands at 12 k-points) to 11 min (bands at 18 k-points) on 16 vCPUs, summing to 29 min.", "BoltzTraP2, band interpolation and Boltzmann transport (8 atoms, 8 bands, 180 irreducible k-points): 12 s on 4 vCPUs (AMD EPYC).", "BoltzTraP2, band interpolation and search for valleys (8 atoms, 8 bands, 180 irreducible k-points): 13 s on 4 vCPUs (AMD EPYC).", "Together these used 9.3 vCPU-hours."]}}